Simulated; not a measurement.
{"formula": "U2O3Cl4", "space_group": "C2/m", "property": "lattice thermal conductivity", "of": {"temperature_K": 600}, "method": {"name": "the phonons' Boltzmann equation by relaxation times, with three-phonon and isotope scattering but none by spins, and wave-like tunnelling between branches, on forces from r²SCAN+rVV10", "program": "The DFT code and phono3py 4.13, with our own scripts for the force constants", "known_error": "In our tests near 300 K, some in PBEsol, crystals that were too anharmonic for this method or had imaginary modes came out at 0.3 to 4 times the measured value."}, "notes": ["The crystal is taken as perfectly ordered, and any mixing of its elements on one kind of site, as in a solid solution, would usually lower the conductivity, and greatly if their masses differ widely.", "An element's sites are numbered in the order in which the structure lists them.", "Wavevectors q are in the reciprocal axes of the conventional cell.", "The vibrations are calculated without spin–orbit coupling, which can shift them with such heavy atoms.", "The remaining notes are on the crystal's structure and ground state.", "A partly filled 5f shell has several states in r²SCAN, and a calculation can end in one that is up to 0.1 eV per atom above the lowest, with another gap and another ranking of the magnetic orders.", "The ground state's moments on uranium are the spins alone, without the orbital moments that spin–orbit coupling brings. The real moments on uranium, and their order, may be quite different, or they may vanish.", "r²SCAN puts the filled 5f levels of uranium too high and the empty ones too low, so the real gap may be much wider than r²SCAN's, as it was by 1.5 to 2 eV in our tests of three dioxides.", "With spin–orbit coupling a gap in r²SCAN+rVV10 is usually too narrow, so it needn't be nearer the real one than the gap without.", "r²SCAN+rVV10 can choose the wrong magnetic order, or give one to a crystal that really has none."], "caution": "Some of these results are doubtful; see the notes after them.", "structure": {"cell": {"a": 16.051, "b": 4.08, "c": 7.28, "beta": 119.79}, "sites": [["U", "4i", 0.0771, 0, 0.3245], ["O", "2a", 0, 0, 0], ["O", "4i", 0.4319, 0, 0.6822], ["Cl", "4i", 0.1021, 0, 0.7282], ["Cl", "4i", 0.2271, 0, 0.2823]], "relaxed_in": "r²SCAN+rVV10", "starting_structure": "a calculated one from the Alexandria database"}, "values": {"conductivity_W_per_m_K": null}, "ground_state": {"method": "r²SCAN+rVV10", "program": "dft", "energy_above_hull_meV_per_atom": 42, "magnetic_order": "antiferromagnetic"}, "notes_on_the_results": {"notes": ["The conductivity isn't settled, since the fitted force constants give imaginary phonons, among them one of 12i cm⁻¹ at q = (8/21, 0, 1/7) (in the Brillouin zone of C2/m), moving the atoms mostly along b, with 73% of its kinetic energy on U and 19% on Cl (11% on Cl2), so the crystal may be unstable at 0 K in this method, though the error from the fit or the k-points can be as large in a soft mode.", "With the imaginary modes simply left out, phono3py gives 1.3 W/(m K) at 600 K, as a mean over directions, with principal values from 0.76 to 2.0. That is by relaxation times and tunnelling, and without four-phonon scattering. It may be far off, and counts as no value. In our test in DFT, five real crystals with modes of up to 110i cm⁻¹ came out at 0.3 to 1.9 times their measured conductivities.", "The forces are those of the antiferromagnetic state that was calculated, at 0 K. Its spins then have less symmetry than the crystal, so the fit averages the force constants over their domains, and misses the harmonic forces by 1.3%. Heat that the spins carry is left out, and so is their scattering of phonons. That scattering would lower the lattice's part, above all where the spins are disordered. In our test at 300 K, MnF₂, MnO and MnTe, and NiO and Fe₂O₃ with a U, came out at 0.7 to 1.4 times their measured conductivities, but Cr₂O₃ at 3.4 times.", "Its harmonic spectrum, by frozen waves, leaves it unsettled whether any mode is imaginary. The lowest came out at 1i cm⁻¹ at the zone-boundary point q = (1, 0, 0).", "The remaining notes are on the crystal's structure and ground state.", "The crystal's relaxation moved far from the starting structure.", "The crystal lies 42 meV per atom above another structure of this formula, one from our own calculations in space group C2/m too but with its atoms arranged differently."]}, "run_times": {"this_property": ["Drawing of randomly displaced supercells: 2 s on 4 vCPUs (AMD EPYC).", "r²SCAN+rVV10 single point, 82 runs (spin-polarised): from 30 s (54 atoms, 4 k-points) to 4.2 min (90 atoms, 12 k-points) on 16 vCPUs (Intel Xeon), summing to 2.1 h.", "PBEsol+U single point, 2 runs (18 atoms, 36 k-points, spin-polarised): 16 to 27 s each on 16 vCPUs (Intel Xeon).", "PBEsol+U single point, 2 runs (18 atoms, 12 k-points, spin-polarised, light settings): 17 to 21 s each on 4 vCPUs (Intel Xeon).", "PBEsol+U search for the lowest filling of the orbitals, 2 runs (18 atoms, spin-polarised, light settings): 10 s (6 k-points) and 92 s (8 k-points) on 4 vCPUs (Intel Xeon).", "PBEsol+U relaxation, stopped by an error (18 atoms, 36 k-points, spin-polarised, 30 steps): 9.9 min on 16 vCPUs (Intel Xeon).", "PBEsol+U relaxation, 2 runs (18 atoms, spin-polarised, 2 steps): 61 s (18 k-points) and 87 s (96 k-points) on 16 vCPUs (Intel Xeon).", "PBEsol+U single point with band energies, 2 runs (18 atoms, 96 k-points, spin-polarised): 44 s (bands at 30 k-points) and 98 s (bands at 107 k-points) on 16 vCPUs (Intel Xeon).", "PBEsol+U DFPT permittivity and Born charges with their ground state (18 atoms, 36 k-points, 4×4×4 k-mesh for the field's response in a reduced basis, spin-polarised): 3.9 min on 16 vCPUs (Intel Xeon).", "phono3py, harmonic phonons, after a fit of force constants to given forces (9 atoms, 1,350 q-points): 45 s on 16 vCPUs (AMD EPYC).", "phono3py, phonon Boltzmann transport by relaxation times with three-phonon scattering, after a fit of force constants to given forces (9 atoms, 1,350 q-points): 4.7 min on 16 vCPUs (AMD EPYC).", "Together these used 40 vCPU-hours."]}}